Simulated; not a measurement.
{"formula": "Ta4AuAlC2", "space_group": "P-6m2", "property": "optical response and colour of a metal", "method": {"name": "r²SCAN", "program": "dft", "known_error": "In our tests on 21 metals, its reflectance near 633 nm missed the measured one by 4 percentage points in the median, but by 19 to 28 in copper, TiN and AuAl₂, and in an earlier test by 38 in VN."}, "notes": ["The spectrum is that of independent particles, without local fields or spin–orbit coupling. The free electrons' damping isn't calculated, but taken as 0.1 eV. The transitions between bands are smeared by 0.1 eV, and their lifetimes, which would smooth peaks and dips, are left out.", "A reflectance is a flat surface's at normal incidence, and the colour is that of its mirror reflection in daylight. They and ε are means over polarisations. The film is free-standing and has that mean ε, and the sunlight is AM1.5G. The sphere is far smaller than the wavelength, and a value for a range is a mean over photon energy. The dip is the lowest clear local minimum from 390 to 750 nm, and its place is only rough.", "The lowest plasmon is taken as the first energy at which ε₁ rises through zero with an ε₂ under 2, or under 5 if that zero is sharp. The strongest peak of energy loss can lie far higher. Over 8 eV ε₁ often grazes zero, so the plasmon can be many eV wide, and another zero could have counted. Its energy hasn't been tested against measurement."], "values": {"unscreened_plasma_energy_of_free_electrons_eV": 3.82, "least_unscreened_plasma_energy_over_polarisations_eV": 2.23, "polarisation_of_plasmon_and_onset": "across c", "lowest_plasmon_eV": 19.66, "interband_onset_eV": null, "reflectance_percent": {"450 nm": 42, "550 nm": 52, "633 nm": 58, "650 nm": 57}, "permittivity_at_633_nm": {"ε1": -0.44, "ε2": 25}, "dip_in_reflectance": {"wavelength_nm": 460, "reflectance_percent": 42}, "interband_ε2": {"0.5 eV": 31, "0.75 eV": 39, "1 eV": 49, "1.25 eV": 34, "1.5 eV": 25, "2 eV": 23, "3 eV": 18, "5 eV": 8.8}, "plasmonic_quality_−ε1/ε2_at_633_nm": 0.02, "colour_CIELAB": {"L*": 77, "a*": 2, "b*": 9, "C*": 9}, "sunlight_absorbed_by_an_opaque_piece_percent": 44, "daylight_through_a_10_nm_film_percent": 25, "width_of_hyperbolic_range_eV": 0.0, "absorption_of_a_small_sphere_in_water_um2_per_um3": {"400 to 700 nm": 13, "700 to 1350 nm": 4.5}, "mean_interband_ε2_from_800_to_2500_nm": 37}, "structure": {"cell": {"a": 3.12, "c": 13.8}, "sites": [["Ta", "2g", 0, 0, 0.3386], ["Ta", "2h", "1/3", "2/3", 0.1628], ["Au", "1a", 0, 0, 0], ["Al", "1d", "1/3", "2/3", 0.5], ["C", "2i", "2/3", "1/3", 0.2491]], "relaxed_in": "r²SCAN", "starting_structure": "a calculated one from the Open Quantum Materials Database"}, "ground_state": {"method": "r²SCAN", "program": "dft", "energy_above_hull_meV_per_atom": 86, "magnetic_order": "none"}, "notes_on_the_results": {"notes": ["The free electrons' plasma energy is 3.82 eV (4.4 across c and 2.2 along c). The plasmon is given for light polarised across c, where the crystal conducts best. That polarisation's ε₁ first rises through zero at 0.65 eV, but with an ε₂ of 41 that is too damped to count as a plasmon. The lowest zero that is sharp, or has little loss, is the plasmon at 19.66 eV.", "Up to 8 eV, the mean ε₂ of the transitions between bands has local peaks of 49 at 1.0 eV, 18 at 3.1 eV and 11 at 5.8 eV. For light polarised across c, the ε₂ of the transitions between bands is already over 1 at 0.3 eV, the lowest energy that is looked at, so no onset is given. A clear window, in which it stays under 1 just above the plasmon, is looked for only where the plasmon lies under 5 eV.", "At 633 nm, by axis, ε is −2.1 + 25i across c and 2.8 + 24i along c. Depending on the polarisation, it reflects 59% across c and 55% along c, a contrast of 4 points.", "Between 0.5 and 5 eV, a small sphere of it in water absorbs with its most prominent peak at 2.52 eV, where its cross-section for each volume is 17 μm² per μm³ and ε is 1.0 + 14i for the polarisation that absorbs most. By 5 eV that cross-section has risen further, to 44. The sphere's plasmon needs ε₁ near −3.5 and a small ε₂.", "From 5.82 eV to 7.56 eV, ε₁ is negative for one polarisation and positive for another, and that is the widest of several such stretches. But to count as hyperbolic it has to be larger in size than ε₂ in both, and no such range is 0.05 eV wide. Within that stretch it comes nearest at 6.00 eV, where ε is −2.6 + 10i across c and 2.5 + 9.8i along c."]}, "run_times": {"this_property": ["r²SCAN single point with independent-particle optics (8 atoms, 784 k-points, 100 bands, k·p interpolation between the k-points): 59 s on 4 vCPUs (AMD EPYC)."]}}